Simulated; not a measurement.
{"formula": "Ba4AsSe2I", "space_group": "P2/m", "property": "band gap", "method": {"name": "HSE06, without phonons or spin–orbit coupling, but for the values that name the coupling", "program": "dft", "known_error": "In our tests on 27 semiconductors to which it gave under 1 eV, HSE06 missed the measured gap by 0.2 eV on average."}, "notes": ["The change that spin–orbit coupling makes to the gap is from HSE06 made self-consistent with it."], "values": {"band_gap_eV": 0.93, "gap_type": "direct", "valence_top_at": "Γ", "conduction_bottom_at": "Γ", "least_direct_gap_eV": 0.93, "band_gap_with_spin_orbit_eV": 0.89, "least_direct_gap_with_spin_orbit_eV": 0.89}, "structure": {"cell": {"a": 8.203, "b": 4.76, "c": 8.281, "beta": 108.81}, "sites": [["Ba", "2m", 0.266, 0, 0.7765], ["Ba", "2n", 0.2519, 0.5, 0.2349], ["As", "1a", 0, 0, 0], ["Se", "1e", 0.5, 0.5, 0], ["Se", "1g", 0.5, 0, 0.5], ["I", "1f", 0, 0.5, 0.5]], "relaxed_in": "r²SCAN+rVV10", "starting_structure": "a calculated one from the Alexandria database"}, "ground_state": {"method": "r²SCAN+rVV10", "program": "dft", "energy_above_hull_meV_per_atom": 55, "band_gap_eV": 0.54, "band_gap_with_spin_orbit_eV": 0.51, "magnetic_order": "none"}, "run_times": {"this_property": ["HSE06 single point with band energies (8 atoms, 54 k-points, bands at 4 k-points): 31 s on 16 vCPUs (Intel Xeon).", "HSE06 single point (8 atoms, 12 k-points): 7 s on 16 vCPUs (Intel Xeon).", "HSE06+SOC single point (8 atoms, 12 k-points): 37 s on 16 vCPUs (Intel Xeon).", "Together these used 20 vCPU-minutes."]}}